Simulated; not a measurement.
{"formula": "Pd4Pt3Ga", "space_group": "C2/m", "property": "electric field gradients and quadrupole couplings", "method": {"name": "r²SCAN", "program": "our DFT code", "known_error": "These runs use's own PAW data, which differ from the ground state's."}, "notes": ["The gradients are for atoms at rest. Vzz is the tensor's principal value of largest size. A coupling is the size of eQVzz/h, for the isotope's tabulated quadrupole moment Q (Stone, IAEA, INDC(NDS)-0833, 2021). A site's number counts its element's sites in the structure's order.", "Spin–orbit coupling is left out, which can move the gradients at and beside Pt. In our tests it moved some heavy elements' by next to nothing, and Bi's in Bi₂Se₃ by over half."], "caution": "Some of these results are doubtful; see the notes after them.", "structure": {"cell": {"a": 18.538, "b": 2.814, "c": 4.721, "beta": 103.81}, "sites": [["Pd", "4i", 0.2524, 0, 0.2544], ["Pd", "4i", 0.3736, 0, 0.0022], ["Pt", "2a", 0, 0, 0], ["Pt", "4i", 0.1174, 0, 0.4877], ["Ga", "2d", 0, 0.5, 0.5]], "relaxed_in": "r²SCAN", "starting_structure": "a calculated one from the Alexandria database"}, "values": {"sites": {"Pd1": {"Vzz_1e21_V_per_m2": 2.32, "asymmetry": 0.89, "isotope": "105Pd", "quadrupole_coupling_size_MHz": 37.0, "highest_NQR_line_MHz": 9.96}, "Pd2": {"Vzz_1e21_V_per_m2": 3.17, "asymmetry": 0.07, "isotope": "105Pd", "quadrupole_coupling_size_MHz": 50.5, "highest_NQR_line_MHz": 15.1}, "Pt1": {"Vzz_1e21_V_per_m2": 11.7, "asymmetry": 0.69, "Vzz_axis": "at 70° to its shortest bond (to Pd)"}, "Pt2": {"Vzz_1e21_V_per_m2": 5.86, "asymmetry": 0.22, "Vzz_axis": "at 35° to its shortest bond (to Ga)"}, "Ga": {"Vzz_1e21_V_per_m2": -5.86, "asymmetry": 0.15, "isotope": "69Ga", "quadrupole_coupling_size_MHz": 24.2, "highest_NQR_line_MHz": 12.1}}}, "ground_state": {"method": "r²SCAN", "program": "our DFT code", "energy_above_hull_meV_per_atom": 58, "magnetic_order": "none"}, "notes_on_the_results": {"notes": ["By Löwdin's projections in our DFT code, Pt1's d orbitals hold 9.01 electrons, and dxy + dx²−y² − (dxz + dyz)/2 − dz² is −0.04, with z along the axis of Vzz; Pt2's d orbitals hold 8.99 electrons, and dxy + dx²−y² − (dxz + dyz)/2 − dz² is −0.03, with z along the axis of Vzz. These counts move charge from anions to cations, so they compare only between sites with like neighbours, and to about 0.03 electron. A positive imbalance makes Vzz more positive, but uneven p orbitals, which aren't counted, often outweigh it.", "The gradient at Pd1, Pd2, Pt1 and Pt2 is what is left of large parts that cancel. In our repeats of gradients over 0.3 × 10²¹ V/m² that passed our other checks, our DFT code's and VASP's sizes differed by over a quarter at 3 of 36 sites of Pd.", "At Pd1, Pd2 and Ga, a coarser mesh of k-points may change the gradient by up to a quarter, or by 0.04 × 10²¹ V/m² where it is small.", "We haven't compared a gradient at Pt1 and Pt2 with measurement, so the known error doesn't cover it.", "Where the asymmetry is near 1, Vzz's sign and axis say little."]}, "run_times": {"this_property": ["Our DFT code, r²SCAN single point with electric field gradients (8 atoms, 3,240 k-points): 53 s on 16 vCPUs (Intel Xeon).", "Our DFT code, r²SCAN single point with electric field gradients on a coarser k-mesh as a check (8 atoms, 1,568 k-points): 2.3 min on 4 vCPUs (Intel Xeon).", "Our DFT code, r²SCAN single point (8 atoms, 784 k-points): 21 s on 16 vCPUs (Intel Xeon).", "Together these used 29 vCPU-minutes."]}}